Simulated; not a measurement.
{"formula": "NiRhCuAl", "space_group": "F-43m", "property": "optical response and colour of a metal", "method": {"name": "r²SCAN", "program": "dft", "known_error": "In our tests on 21 metals, its reflectance near 633 nm missed the measured one by 4 percentage points in the median, but by 19 to 28 in copper, TiN and AuAl₂, and in an earlier test by 38 in VN."}, "notes": ["The spectrum is that of independent particles, without local fields or spin–orbit coupling. The free electrons' damping isn't calculated, but taken as 0.1 eV. The transitions between bands are smeared by 0.1 eV, and their lifetimes, which would smooth peaks and dips, are left out.", "A reflectance is a flat surface's at normal incidence, and the colour is that of its mirror reflection in daylight. They and ε are means over polarisations. The film is free-standing and has that mean ε, and the sunlight is AM1.5G. The sphere is far smaller than the wavelength, and a value for a range is a mean over photon energy.", "r²SCAN puts the filled d bands of Cu too high, so any transitions from them begin too low, in a true metal by some tenths of an eV.", "The lowest plasmon is taken as the first energy at which ε₁ rises through zero with an ε₂ under 2, or under 5 if that zero is sharp. The strongest peak of energy loss can lie far higher. Over 8 eV ε₁ often grazes zero, so the plasmon can be many eV wide, and another zero could have counted. Its energy hasn't been tested against measurement."], "structure": {"cell": {"a": 5.796}, "sites": [["Ni", "4a", 0, 0, 0], ["Rh", "4b", 0.5, 0.5, 0.5], ["Cu", "4c", 0.25, 0.25, 0.25], ["Al", "4d", 0.75, 0.75, 0.75]], "relaxed_in": "r²SCAN", "starting_structure": "a calculated one from the Alexandria database"}, "values": {"unscreened_plasma_energy_of_free_electrons_eV": 4.96, "lowest_plasmon_eV": 16.57, "interband_onset_eV": null, "reflectance_percent": {"450 nm": 54, "550 nm": 54, "633 nm": 57, "650 nm": 58}, "permittivity_at_633_nm": {"ε1": -3.9, "ε2": 19}, "interband_ε2": {"0.5 eV": 22, "0.75 eV": 29, "1 eV": 33, "1.25 eV": 31, "1.5 eV": 30, "2 eV": 19, "3 eV": 10, "5 eV": 6.5}, "plasmonic_quality_−ε1/ε2_at_633_nm": 0.2, "colour_CIELAB": {"L*": 79, "a*": 1, "b*": 1, "C*": 1}, "sunlight_absorbed_by_an_opaque_piece_percent": 40, "daylight_through_a_10_nm_film_percent": 25, "absorption_of_a_small_sphere_in_water_um2_per_um3": {"400 to 700 nm": 18, "700 to 1350 nm": 4.9}, "mean_interband_ε2_from_800_to_2500_nm": 30}, "ground_state": {"method": "r²SCAN", "program": "dft", "energy_above_hull_meV_per_atom": 97, "magnetic_order": "none"}, "notes_on_the_results": {"notes": ["The mean ε₁ first rises through zero at 1.22 eV, but with an ε₂ of 32 that is too damped to count as a plasmon. The lowest zero that is sharp, or has little loss, is the plasmon at 16.57 eV.", "Up to 8 eV, the mean ε₂ of the transitions between bands has local peaks of 33 at 1.0 eV and 7.4 at 5.6 eV. It is already over 1 at 0.3 eV, the lowest energy that is looked at, so no onset is given. A clear window, in which it stays under 1 just above the plasmon, is looked for only where the plasmon lies under 5 eV.", "Between 0.5 and 5 eV, a small sphere of it in water absorbs with its most prominent peak at 4.33 eV, where its cross-section for each volume is 62 μm² per μm³ and ε is −0.32 + 5.7i. The sphere's plasmon needs ε₁ near −3.5 and a small ε₂."]}, "run_times": {"this_property": ["r²SCAN single point with independent-particle optics (4 atoms, 11×11×11 k-mesh, 57 bands, k·p interpolation between the k-points): 37 s on 4 vCPUs (AMD EPYC)."]}}